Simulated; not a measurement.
{"formula": "CdSiN2", "space_group": "I-42d", "property": "surface energy and band edges", "of": {"face": "(1 0 1)", "terminations": ["N, with Si at 0.13 Å beneath it as cut", "Cd, with N at 0.52 Å beneath it as cut"]}, "method": {"name": "r²SCAN on a slab", "program": "dft"}, "notes": ["The cut breaks 13.2 Cd–N (2.28 Å) and 4.4 Si–N (1.75 Å) bonds per nm², for the two new faces together.", "The slab's two sides differ, so its energy and stress are their means, and any pair of numbers is in the order of the terminations.", "The slab is bare and stoichiometric. A learned potential (PET-OMat) chose its cut.", "The remaining notes are on the crystal's structure and ground state.", "The gap in r²SCAN is typically 20 to 30% too narrow, by our tests."], "caution": "Some of these results are doubtful; see the notes after them.", "values": {"mean_surface_energy_J_per_m2": null, "ionisation_energy_eV": null, "electron_affinity_eV": null}, "structure": {"cell": {"a": 4.801, "c": 8.165}, "sites": [["Cd", "4a", 0, 0, 0], ["Si", "4b", 0, 0, 0.5], ["N", "8d", 0.3429, 0.25, 0.125]], "relaxed_in": "r²SCAN", "starting_structure": "a calculated one from the Alexandria database", "slab": {"atoms": 40, "thickness_A": 20.7, "surface_cell": {"a": 4.8, "b": 5.31, "gamma": 116.9}}}, "ground_state": {"method": "r²SCAN", "program": "dft", "energy_above_hull_meV_per_atom": 23, "magnetic_order": "none"}, "notes_on_the_results": {"notes": ["As cut, the slab has an electric field inside, from a polar cut or from charge that passes between its sides, and it wasn't relaxed. Another termination of this face needn't have one. Such a field tilts a slab's levels, and makes its energy depend on its thickness. So its figures are unreliable, and none is given as a value.", "The remaining notes are on the crystal's structure and ground state.", "Another structure of this formula, one from the Materials Project in space group Pna2_1, lies 6 meV per atom below the crystal."], "on_the_method": {"known_error": "None applies, since it gives no value."}}, "run_times": {"this_property": ["The learned potential PET-OMat, first guess at the structure, which DFT may not use (8 atoms): 15 s on 4 vCPUs (AMD EPYC).", "The learned potential PET-OMat, screening and relaxations of candidate slabs, 3 runs (at most 128 atoms): from 81 s (1 face) to 10 min (13 faces) on 16 vCPUs (AMD EPYC), summing to 14 min.", "r²SCAN relaxation in a fixed cell, 6 runs (cell with vacuum): from 35 s (48 atoms, 16 k-points, 5 steps) to 70 s (88 atoms, 8 k-points, 5 steps) on 16 vCPUs (AMD EPYC), summing to 4.9 min.", "r²SCAN single point, 9 runs: from 7 s (8 atoms, 128 k-points) to 1.9 min (8 atoms, 2,112 k-points) on 4 vCPUs (AMD EPYC), summing to 5.1 min.", "r²SCAN single point, 7 runs (cell with vacuum): from 20 s (48 atoms, 15 k-points) to 2.9 min (40 atoms, 132 k-points) on 16 vCPUs (AMD EPYC), summing to 6.4 min.", "r²SCAN single point with band energies, 3 runs (cell with vacuum): from 64 s (48 atoms, 16 k-points, bands at 38 k-points) to 2.0 min (80 atoms, 15 k-points, bands at 18 k-points) on 16 vCPUs (AMD EPYC), summing to 4.8 min.", "r²SCAN single point with band energies, 2 runs (8 atoms, bands at 1 k-point): 7 s (5×5×5 k-mesh) and 7 s (75 k-points) on 4 vCPUs (AMD EPYC).", "HSE06 single point with band energies (8 atoms, 5×5×5 k-mesh, bands at 2 k-points): 19 s on 16 vCPUs (AMD EPYC).", "HSE06 single point, 3 runs (cell with vacuum): from 3.4 min (32 atoms, 9 k-points) to 11 min (48 atoms, 6 k-points) on 16 vCPUs (AMD EPYC), summing to 21 min.", "Together these used 14 vCPU-hours.", "These runs were for 4 cuts of its faces together."]}}